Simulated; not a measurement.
{"formula": "Y2CoTiO6", "space_group": "P2_1/c", "property": "magnetic ground state among collinear orders", "method": {"name": "r²SCAN+U (U = 2.3 eV on Co and 1.4 eV on Ti)", "program": "dft", "known_error": "On oxides and halides with a U in our tests, it told rightly whether a magnet has a net moment or is an antiferromagnet in 158 of 184, missed measured ordered moments by 0.3 μB on average, and gave an order to 10 of 11 that really have none. Its competing phases and elements may have used one too. Put on one zero, their energies agreed within 0.13 meV per atom in nine of ten, but about one magnetic run in fifty ended in another state."}, "notes": ["The moments are spins alone, and a site's is that within a sphere whose radius is about 0.4 of its atom's shortest bond.", "A label such as O1 counts that element's sites, in the structure's order.", "In our tests on oxides, the gap in r²SCAN with a U missed measured ones by 0.5 eV on average, and was about as often too wide as too narrow."], "caution": "Some of these results are doubtful; see the notes after them.", "structure": {"cell": {"a": 5.292, "b": 5.631, "c": 9.242, "beta": 124.21}, "sites": [["Y", "4e", 0.227, 0.0706, 0.7476], ["Co", "2a", 0, 0, 0], ["Ti", "2d", 0.5, 0, 0.5], ["O", "4e", 0.1445, 0.1858, 0.4445], ["O", "4e", 0.2549, 0.7065, 0.4353], ["O", "4e", 0.3766, 0.046, 0.2582]], "relaxed_in": "r²SCAN+U (U = 2.3 eV on Co and 1.4 eV on Ti)", "starting_structure": "a calculated one from the Alexandria database"}, "values": {"magnetic_order": "antiferromagnetic", "kind_of_order_is_decided_in_this_method": true, "net_moment_μB_per_formula_unit": 0.0, "site_moments_μB": {"Co": [2.6, -2.6], "O1": [0.03, -0.03], "O2": [0.03, -0.03]}, "list_of_orders": [{"order": "the ground state's order (spins opposed in all of the Co–Co pairs at 5.29 Å, all at 5.41 Å, none at 5.46 Å and none at 5.63 Å)", "energy_meV_per_magnetic_atom": -3.5}, {"order": "spins opposed in all of the Co–Co pairs at 5.29 Å, none at 5.41 Å, all at 5.46 Å and none at 5.63 Å", "energy_meV_per_magnetic_atom": -2.9}, {"order": "spins opposed in all of the Co–Co pairs at 5.29 Å, half at 5.41 Å, half at 5.46 Å and none at 5.63 Å", "energy_meV_per_magnetic_atom": -2.5}, {"order": "spins opposed in none of the Co–Co pairs at 5.29 Å, half at 5.41 Å, half at 5.46 Å and all at 5.63 Å", "energy_meV_per_magnetic_atom": -1.6}, {"order": "parallel spins", "energy_meV_per_magnetic_atom": 0}]}, "ground_state": {"method": "r²SCAN+U", "program": "dft", "energy_above_hull_meV_per_atom": 0}, "notes_on_the_results": {"notes": ["By their coarse meshes of k-points, the list's energies can be several meV off.", "Spins are opposed in all of the Co–Co pairs at 5.29 Å and in all at 5.41 Å. The spins form alternating (1 0 −2) layers, 4.3 Å apart.", "This is the lowest state found from nine collinear starts. The list's distances and energies, per Co, are from rougher runs with fewer k-points, on the structure relaxed from parallel spins. With the full k-points, and relaxed only where that promised a gain, this state lies 3.4 meV per Co below parallel spins. Relaxing this order promised next to no gain, so its structure is the one to which the parallel start relaxed. The list leaves out further states, from −0.7 up.", "The electrons with a U may settle in several states, and this is the lowest that a search found in this cell."]}}